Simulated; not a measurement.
{"formula": "La6IrPd5", "space_group": "Immm", "property": "orbital make-up of the electronic states", "method": {"name": "r²SCAN, with Löwdin's projections of the states", "program": "our DFT code", "known_error": "In our tests on 61 crystals, our DFT code and VASP agreed within 0.05 eV on a centre and 1 point on a share nine times in ten, but another choice of orbitals often changes a share by 10 to 60% of itself, and typically moves a centre by 0.1 eV, or by 0.3 for an early metal's d and 0.7 for a metal's p."}, "notes": ["Our DFT code projects the states on free atoms' orbitals, made orthogonal by Löwdin's method, and our own script averages over energy, so counts and shares are approximate.", "A shell's centre is the mean energy of the middle 80% of its filled states, over all its element's atoms, and its marks are the means around their 10% and 90% points. Its count includes its share of the bonds, so a formally empty shell has one too.", "Energies are from the Fermi level, and states are counted down to −12 eV, or −17 for La 5d. A shell may have gaps between its marks, so its centre is a mean and needn't be a level. Weight in a distant band can pull a mark far out, and the centre too.", "Densities of states are of both spins, and are converged to about 5%, except beside narrow peaks and in dips. Those at the Fermi level are averaged over about 0.1 eV, so beside a steep edge they take in its tail.", "The rest of the states lies in shells that aren't named, such as most elements' outer s, or in no orbital, as between the atoms. Most metals' empty p shells aren't projected on, so their neighbours' counts and shares take in part of that weight.", "The d shell of La is wide enough to take in part of the neighbours' states, so its weight in the filled states and at the Fermi level can be too high.", "The f shell of La is empty in the free atom, so its count is mixed in from other states, and its weight in the filled states and at the Fermi level depends much on the projection.", "These states are calculated without spin–orbit coupling, which would split Ir 5d."], "structure": {"cell": {"a": 5.139, "b": 7.312, "c": 15.56}, "sites": [["La", "4g", 0, 0.2388, 0], ["La", "8l", 0, 0.2557, 0.3388], ["Ir", "2b", 0, 0.5, 0.5], ["Pd", "2c", 0.5, 0.5, 0], ["Pd", "4i", 0, 0, 0.181], ["Pd", "4j", 0.5, 0, 0.3315]], "relaxed_in": "r²SCAN", "starting_structure": "a calculated one from the Alexandria database"}, "values": {"filled_shells": {"La 5d": {"electrons_per_atom": 2.1, "centre_eV": -2.49, "lower_mark_eV": -4.1, "upper_mark_eV": -0.3}, "La 4f": {"electrons_per_atom": 0.2, "centre_eV": -2.25, "lower_mark_eV": -3.7, "upper_mark_eV": -0.3}, "Ir 5d": {"electrons_per_atom": 8.0, "centre_eV": -2.56, "lower_mark_eV": -3.6, "upper_mark_eV": -1.6}, "Pd 4d": {"electrons_per_atom": 9.2, "centre_eV": -3.26, "lower_mark_eV": -3.9, "upper_mark_eV": -2.3}}, "states_at_the_fermi_level_per_eV_per_atom": 0.7, "mean_states_per_eV_per_atom_in_ranges_from_the_fermi_level": {"−1.5 to 0 eV": 0.45, "−0.3 to 0 eV": 0.59, "0 to 0.3 eV": 0.82, "0 to 1.5 eV": 1.08}, "shares_at_the_fermi_level_percent": {"La 5d": 60, "Pd 4d": 10, "La 4f": 7, "Ir 5d": 3, "the rest": 21}, "states_at_the_fermi_level_per_eV_per_atom_of_its_element": {"La 5d": 0.83, "La 4f": 0.093, "Ir 5d": 0.25, "Pd 4d": 0.16}}, "ground_state": {"method": "r²SCAN", "program": "our DFT code", "energy_above_hull_meV_per_atom": 73, "magnetic_order": "none"}, "notes_on_the_results": {"notes": ["Within 1.5 eV of the Fermi level the density of states, per eV and atom and averaged over about 0.1 eV, is highest (1.42) at the upper end of that range. Within 1.5 eV of the Fermi level it is lowest (0.16) at −0.95 eV."]}, "run_times": {"this_property": ["Our DFT code, r²SCAN single point with density of states (12 atoms, 7×7×7 k-mesh, 14×14×14 k-mesh for the density of states): 1.9 min on 16 vCPUs (Intel Xeon)."]}}